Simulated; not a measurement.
{"formula": "CaSnF6", "space_group": "R-3", "property": "point defect", "of": {"defect": "O on F's site"}, "method": {"name": "HSE06 supercell at one k-point, with the atoms held where r²SCAN left them after a search in PBEsol, and corrected for its size", "program": "VASP 6.6.1, with our DFT code for the band gap and the permittivities, and pydefect 0.10.1 for the correction"}, "notes": ["Charges from +3 to −1 were calculated, in a supercell of 48 atoms whose images lie 10.0 Å apart. There, at one mean-value k-point, away from Γ, VASP relaxed 18 defect structures with PBEsol, and then, with r²SCAN, the best at each charge that the defect held. A relaxation stops, often at its first step in the second functional, once it is predicted to gain under 4 meV more in the first or 8 meV in the second, and that gain is counted. One that runs out of steps may have up to 50 meV left. The size correction (after Kumagai and Oba) uses a static permittivity of 4.6 to 4.9 by axis.", "VASP then ran HSE06 on four of the defect's structures and on the perfect cell, with the atoms held. Those are the states that were stable in r²SCAN or might become so, and the hybrid hasn't tested any other charge. The valence-band top is the perfect cell's highest level, moved by r²SCAN's step from its k-point to the true top, and the gap of 8.1 eV is HSE06's by our DFT code. These values leave out spin–orbit coupling, which hardly changes the ground state's gap.", "Each charge's spin was chosen at a k-point that splits degenerate levels, and in PBEsol unless another came close there, so a higher one may be the true one. Only the nearest neighbours are listed, so longer bonds may be left out.", "The remaining notes are on the crystal's structure and ground state.", "The gap of a halide in r²SCAN is typically 25 to 35% too narrow, by our tests."], "caution": "Some of these results are doubtful; see the notes after them.", "structure": {"cell": {"a": 5.678, "c": 14.707}, "sites": [["Ca", "3a", 0, 0, 0], ["Sn", "3b", 0, 0, 0.5], ["F", "18f", 0.0237, 0.4214, 0.2442]], "relaxed_in": "r²SCAN", "starting_structure": "a calculated one from the Materials Project"}, "values": {"host_band_gap_eV": 8.15, "stable_charges": [2, 1, 0, -1], "transition_levels": [{"charges": "+2/+1", "above_valence_band_eV": 0.41, "below_conduction_band_eV": 7.73}, {"charges": "+1/0", "above_valence_band_eV": 2.01, "below_conduction_band_eV": 6.13}, {"charges": "0/-1", "above_valence_band_eV": 5.08, "below_conduction_band_eV": 3.07}]}, "ground_state": {"method": "r²SCAN", "program": "our DFT code", "energy_above_hull_meV_per_atom": 0, "magnetic_order": "none"}, "notes_on_the_results": {"notes": ["As the Fermi level rises through the gap, the defect's charge goes from +2 to +1, then 0, then −1. (+2/+1) lies 0.41 eV above the valence-band top and 7.73 eV below the conduction-band bottom. (+1/0) lies 2.01 eV above the valence-band top and 6.13 eV below the conduction-band bottom. (0/−1) lies 5.08 eV above the valence-band top and 3.07 eV below the conduction-band bottom.", "Counting from the valence-band top, the study from r²SCAN's energies, in the same gap, has (+2/+1) at 0.28 eV; (+1/0) at 1.99 eV; (0/−1) at 5.00 eV.", "At a charge of −1, it has 1 Sn at 1.90 Å and 1 Ca at 2.13 Å, where F had 1 Sn at 1.97 Å and 1 Ca at 2.25 Å. At a charge of 0, with one unpaired electron and 96% of the atoms' spin on one O, it has 1 Sn at 2.03 Å and 1 Ca at 2.36 Å, where F had 1 Sn at 1.97 Å and 1 Ca at 2.25 Å. At a charge of +1, with two unpaired electrons and 92% of the atoms' spin on one O, it has 1 Sn at 2.25 Å, 2 F at 2.34 to 2.64 Å and 1 Ca at 2.57 Å, where F had 1 Sn at 1.97 Å, 1 Ca at 2.25 Å and 1 F at 2.79 Å, and lies 0.4 Å off the site. At a charge of +2, with one unpaired electron and 80% of the atoms' spin on one O, it has 1 F at 1.36 Å, where F had 1 Sn at 1.97 Å and 1 Ca at 2.25 Å (of which 1 Ca is now 2.98 Å away and 1 Sn is now 2.37 Å away), and lies 1.5 Å off the site, and one F atom has moved 1.3 Å off its site.", "At a charge of +2, HSE06 leaves a force of 1.4 eV/Å, net of any in the perfect cell, on an atom, so that state might gain up to some tenths of an eV by relaxing.", "At a charge of +3 and +2 at least one starting structure didn't settle, or rearranged the whole cell, and is left out.", "In the study in r²SCAN, the last hole at a charge of +2 and +1 is bound hardly more deeply, if at all, than one that traps itself in the perfect crystal, which gains 1.93 eV with its self-interaction avoided. So it may belong or pass to the host, and those charges may not be stable. HSE06 often makes so wide a gap too narrow, by a few tenths of an eV or, in the widest, by over 2 eV, so levels may lie further from one edge or both than is given, and one just inside the true gap may be missed."], "on_the_method": {"known_error": "Only two deep acceptors' levels were checked, which were 0.06 and 0.13 eV deeper than measured."}}, "run_times": {"this_property": ["Our DFT code, r²SCAN single point (8 atoms, 4×4×4 k-mesh): 5 s on 4 vCPUs (AMD EPYC).", "Our DFT code, HSE06 single point (8 atoms, 50 k-points): 15 s on 16 vCPUs (AMD EPYC).", "Our DFT code, r²SCAN single point with band energies (8 atoms, 5×5×5 k-mesh, bands at 4 k-points): 6 s on 4 vCPUs (AMD EPYC).", "Our DFT code, r²SCAN DFPT Γ-point phonons, permittivity and Born charges with their ground state (8 atoms, 4×4×4 k-mesh, further k-points of its own for the field's response): 10 s on 16 vCPUs (AMD EPYC).", "pydefect, finite-size charge corrections, 23 runs: 2 to 3 s each on 4 vCPUs (AMD EPYC), summing to 58 s.", "Its runs, timed or not, include those on the perfect crystal, and the semilocal search for the defect's structures."]}}